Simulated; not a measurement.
{"formula": "CaTeO3", "space_group": "Pnma", "property": "band gap", "method": {"name": "HSE06, without phonons or spin–orbit coupling, but for the values that name the coupling", "program": "dft", "known_error": "In our tests on crystals other than halides to which it gave 4 to 6 eV, HSE06 missed 14 measured band gaps by 0.4 eV on average, nearly always too narrow, and 28 edges of absorption by as much, either way."}, "notes": ["HSE06's band edges were sought on its k-mesh, at points where the ground state's bands lie at or near their edges, and where its own levels pointed to a narrower gap. So a place that symmetry doesn't fix is usually taken from those bands, and is only rough.", "The change that spin–orbit coupling makes to the gap is from HSE06 made self-consistent with it.", "Coordinates of k are in the reciprocal axes of the conventional cell."], "caution": "The crystal's structure or ground state is in some doubt; see the notes after the results.", "values": {"band_gap_eV": 4.7, "gap_type": "indirect", "valence_top_at": "Γ", "conduction_bottom_at": "near k = (0, 0.34, 0.24)", "least_direct_gap_eV": 4.74, "least_direct_gap_at": "near k = (0, 0.28, 0)", "band_gap_with_spin_orbit_eV": 4.67, "least_direct_gap_with_spin_orbit_eV": 4.72}, "structure": {"cell": {"a": 6.43, "b": 8.267, "c": 5.686}, "sites": [["Ca", "4a", 0, 0, 0], ["Te", "4c", 0.0006, 0.25, 0.4855], ["O", "4c", 0.0722, 0.25, 0.806], ["O", "8d", 0.1698, 0.0814, 0.3649]], "relaxed_in": "r²SCAN", "starting_structure": "a calculated one from the Alexandria database"}, "ground_state": {"method": "r²SCAN", "program": "dft", "energy_above_hull_meV_per_atom": 31, "band_gap_eV": 3.91, "band_gap_with_spin_orbit_eV": 3.87, "magnetic_order": "none"}, "notes_on_the_results": {"notes": ["The remaining notes are on the crystal's structure and ground state.", "The crystal lies 31 meV per atom above another structure of this formula, in space group P4_3."]}, "run_times": {"this_property": ["HSE06 single point with band energies, 2 runs (20 atoms): 10 s (18 k-points, bands at 2 k-points) and 15 s (24 k-points, bands at 4 k-points) on 16 vCPUs.", "HSE06+SOC single point with band energies (20 atoms, 18 k-points, bands at 2 k-points): 60 s on 32 vCPUs (AMD EPYC).", "Together these used 39 vCPU-minutes."]}}